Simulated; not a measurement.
{"formula": "Mg2Ni7", "space_group": "C2/m", "property": "Bader charges", "method": {"name": "r²SCAN, with Bader's analysis of the density", "program": "our DFT code", "known_error": "In our tests on over 100 crystals, our DFT code's and VASP's mean charges of an element differed by 0.01 e in the median, and by about 0.3 e at most, in perchlorates, where our DFT code's match a calculation with all the electrons."}, "notes": ["Sites are numbered by element in the order of the structure's list, and are given only where an element's atoms differ by 0.05 e or more.", "A Bader charge is not an oxidation state: in a salt it's usually smaller, and in an alloy it also counts how the atoms share the space.", "Our own script averages the atoms' charges, and gives any maximum of the density on a bond between two like atoms of a non-metal or metalloid to those atoms.", "Electrons between the atoms, as in an electride, count as an atom's unless the density has a maximum there.", "The remaining notes are on the crystal's structure and ground state.", "r²SCAN can give a metal moments that are too large, or that the real one lacks, and can choose the wrong order."], "values": {"mean_charges_e": {"Mg": 1.61, "Ni": -0.46}, "charges_of_unlike_sites_e": {"Ni1": -0.45, "Ni2": -0.43, "Ni3": -0.48}, "mean_basin_volumes_Å3": {"Mg": 5.4, "Ni": 14.1}}, "structure": {"cell": {"a": 4.626, "b": 8.024, "c": 6.115, "beta": 105.33}, "sites": [["Mg", "4i", 0.4099, 0, 0.7341], ["Ni", "2a", 0, 0, 0], ["Ni", "4e", 0.25, 0.25, 0], ["Ni", "8j", 0.1134, 0.1682, 0.3435]], "relaxed_in": "r²SCAN", "starting_structure": "a calculated one, made by putting other elements into a structure from the Materials Project or the Crystallography Open Database and relaxing it with the learned potential PET-OMat"}, "ground_state": {"method": "r²SCAN", "program": "our DFT code", "energy_above_hull_meV_per_atom": 53, "magnetic_order": "ferromagnetic"}, "run_times": {"this_property": ["Our DFT code, r²SCAN single point with Bader charges (9 atoms, 768 k-points, spin-polarised): 55 s on 16 vCPUs (AMD EPYC)."]}}